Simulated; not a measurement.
{"formula": "Li4SnSiO6", "space_group": "C2", "property": "orbital make-up of the electronic states", "method": {"name": "r²SCAN, with Löwdin's projections of the states", "program": "our DFT code", "known_error": "In our tests on 61 crystals, our DFT code and VASP agreed within 0.05 eV on a centre and 1 point on a share nine times in ten, but another choice of orbitals often changes a share by 10 to 60% of itself, and typically moves a centre by 0.1 eV, or by 0.3 for an early metal's d and 0.7 for a metal's p."}, "notes": ["Our DFT code projects the states on free atoms' orbitals, made orthogonal by Löwdin's method, and our own script averages over energy, so counts and shares are approximate.", "A shell's centre is the mean energy of the middle 80% of its filled states, over all its element's atoms, and its marks are the means around their 10% and 90% points. Its count includes its share of the bonds, so a formally empty shell has one too.", "What a shell has below the lowest energy that is counted, as in the 2s bands of N, O and F, is left out, so its count can be short.", "Energies are from the valence-band top, and states are counted down to −12 eV, or −17 for Sn 5s. A shell may have gaps between its marks, so its centre is a mean and needn't be a level. Weight in a distant band can pull a mark far out, and the centre too.", "The shares of the highest filled and the lowest empty state are means over any states that are degenerate with them. Those within 0.3 eV can differ, since a flatter band nearby can outweigh that state.", "These states are calculated without spin–orbit coupling, which would split Sn 5p.", "The remaining notes are on the crystal's structure and ground state.", "The gap in r²SCAN is typically 20 to 30% too narrow, by our tests."], "caution": "Some of these results are doubtful; see the notes after them.", "values": {"filled_shells": {"Sn 5s": {"electrons_per_atom": 0.6, "centre_eV": -6.22, "lower_mark_eV": -7.2, "upper_mark_eV": -4.3}, "Sn 5p": {"electrons_per_atom": 0.9, "centre_eV": -3.77, "lower_mark_eV": -5.1, "upper_mark_eV": -1.7}, "Si 3p": {"electrons_per_atom": 0.9, "centre_eV": -4.22, "lower_mark_eV": -5.1, "upper_mark_eV": -2.7}, "O 2p": {"electrons_per_atom": 5.2, "centre_eV": -2.17, "lower_mark_eV": -5.2, "upper_mark_eV": -0.4}}, "shares_within_0.3_eV_of_the_valence_band_top_percent": {"O 2p": 98, "the rest": 2}, "shares_within_0.3_eV_of_the_conduction_band_bottom_percent": {"Sn 5s": 24, "O 2p": 20, "the rest": 56}, "shares_of_the_highest_filled_state_percent": {"O 2p": 98, "the rest": 2}, "shares_of_the_lowest_empty_state_percent": {"Sn 5s": 22, "O 2p": 16, "the rest": 62}}, "structure": {"cell": {"a": 5.031, "b": 8.793, "c": 5.038, "beta": 108.67}, "sites": [["Li", "2a", 0, 0, 0], ["Li", "2a", 0, 0.3021, 0], ["Li", "2a", 0, 0.6261, 0], ["Li", "2b", 0, 0.4732, 0.5], ["Sn", "2b", 0, 0.8078, 0.5], ["Si", "2b", 0, 0.1409, 0.5], ["O", "4c", 0.2112, 0.9906, 0.7231], ["O", "4c", 0.2241, 0.1447, 0.2823], ["O", "4c", 0.2251, 0.2829, 0.7226]], "relaxed_in": "r²SCAN", "starting_structure": "a calculated one from the Open Quantum Materials Database"}, "ground_state": {"method": "r²SCAN", "program": "our DFT code", "energy_above_hull_meV_per_atom": 69, "magnetic_order": "none"}, "notes_on_the_results": {"notes": ["The rest of the states lies in shells that aren't named, such as most elements' outer s, or in no orbital, as between the atoms. At the conduction-band bottom it is so large that the named shells are a poor description. Most metals' empty p shells aren't projected on, so their neighbours' counts and shares take in part of that weight."]}, "run_times": {"this_property": ["Our DFT code, r²SCAN single point with density of states (12 atoms, 6×6×6 k-mesh, 2,028-point k-mesh for the density of states): 34 s on 16 vCPUs (AMD EPYC)."]}}